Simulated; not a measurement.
{"formula": "Sr5FeMo4O15", "space_group": "P1", "property": "Bader charges", "method": {"name": "r²SCAN+U (U = 2.5 eV on Fe and 2.7 eV on Mo), with Bader's analysis of the density", "program": "our DFT code", "known_error": "In our tests on over 100 crystals, our DFT code's and VASP's mean charges of an element differed by 0.01 e in the median, and by about 0.3 e at most, in perchlorates, where our DFT code's match a calculation with all the electrons."}, "notes": ["Sites are numbered by element in the order of the structure's list, and are given only where an element's atoms differ by 0.05 e or more.", "A Bader charge is not an oxidation state: in a salt it's usually smaller, and in an alloy it also counts how the atoms share the space.", "Our own script averages the atoms' charges, and gives any maximum of the density on a bond between two like atoms of a non-metal or metalloid to those atoms.", "The remaining notes are on the crystal's structure and ground state.", "The gap in r²SCAN+U may be too narrow, but a U on Mo or W can also open a gap in a crystal that is really a metal.", "r²SCAN+U can choose the wrong magnetic order, or give one to a crystal that really has none.", "With a U, an order of the d orbitals can distort a crystal far more than it really does."], "structure": {"cell": {"a": 5.603, "b": 6.922, "c": 8.972, "alpha": 74.31, "beta": 71.9, "gamma": 89.58}, "sites": [["Sr", "1a", 0, 0, 0], ["Sr", "1a", 0.19, 0.7935, 0.6219], ["Sr", "1a", 0.4032, 0.6024, 0.2022], ["Sr", "1a", 0.6022, 0.3908, 0.8129], ["Sr", "1a", 0.7939, 0.1873, 0.4192], ["Fe", "1a", 0.5899, 0.8951, 0.8144], ["Mo", "1a", 0.0015, 0.4961, 0.0117], ["Mo", "1a", 0.2027, 0.2918, 0.6107], ["Mo", "1a", 0.396, 0.0948, 0.2111], ["Mo", "1a", 0.7965, 0.6952, 0.4115], ["O", "1a", 0.036, 0.5153, 0.4967], ["O", "1a", 0.0566, 0.9212, 0.2913], ["O", "1a", 0.0997, 0.3932, 0.8131], ["O", "1a", 0.2396, 0.3201, 0.0999], ["O", "1a", 0.2868, 0.7053, 0.9079], ["O", "1a", 0.2962, 0.1875, 0.4095], ["O", "1a", 0.3874, 0.0833, 0.7116], ["O", "1a", 0.5078, 0.9941, 0.0142], ["O", "1a", 0.5267, 0.4704, 0.5243], ["O", "1a", 0.5359, 0.8559, 0.3347], ["O", "1a", 0.7091, 0.7894, 0.6007], ["O", "1a", 0.7291, 0.2757, 0.1258], ["O", "1a", 0.7835, 0.6814, 0.9151], ["O", "1a", 0.8887, 0.6008, 0.2192], ["O", "1a", 0.8913, 0.1029, 0.7037]], "relaxed_in": "r²SCAN+U (U = 2.5 eV on Fe and 2.7 eV on Mo)", "starting_structure": "a calculated one from the Materials Project"}, "values": {"mean_charges_e": {"Sr": 1.64, "Fe": 1.91, "Mo": 2.41, "O": -1.32}, "charges_of_unlike_sites_e": {"Mo1": 2.37, "Mo2": 2.36, "Mo3": 2.34, "Mo4": 2.59, "O1": -1.31, "O2": -1.3, "O3": -1.34, "O4": -1.3, "O5": -1.32, "O6": -1.32, "O7": -1.31, "O8": -1.35, "O9": -1.3, "O10": -1.31, "O11": -1.29, "O12": -1.32, "O13": -1.34, "O14": -1.29, "O15": -1.35}, "mean_basin_volumes_Å3": {"Sr": 16.0, "Fe": 7.4, "Mo": 9.8, "O": 12.7}}, "ground_state": {"method": "r²SCAN+U", "program": "our DFT code", "energy_above_hull_meV_per_atom": 11, "magnetic_order": "antiferromagnetic"}, "notes_on_the_results": {"notes": ["The remaining notes are on the crystal's structure and ground state.", "The crystal's relaxation began in space group C2/m with 25 atoms in the primitive cell, and didn't keep that symmetry."]}, "run_times": {"this_property": ["Our DFT code, r²SCAN+U single point with Bader charges (50 atoms, 72 k-points, spin-polarised): 10 min on 16 vCPUs (AMD EPYC)."]}}